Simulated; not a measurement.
{"material": "Ga0.75Sc0.25N with Lu on 8.33% of the cation sites, stress-free", "series": ["Wurtzites with 4 Lu on cation sites, in a cell of 48 formula units, stress-free: the host changes", "Ga0.75Sc0.25N with 4 X on cation sites, in a cell of 48 formula units, stress-free: the element X changes", "Ga0.75Sc0.25N with n Lu on cation sites, in a cell of 48 formula units, stress-free: the number n changes"], "method": "Plane-wave PAW DFT in our DFT code, with static nuclei, in a neutral periodic cell of 48 formula units, Ga32Sc12Lu4N48. Structures were searched with the learned potential PET-MAD, which also proposed the steps, and relaxed on r²SCAN+rVV10's forces at the k-point (¼, ¼, ¼). Values in r²SCAN, PBEsol and LDA are each relaxed again in that functional, on its own lattice, and HSE06's are single points on the r²SCAN+rVV10 structures. Energies, gaps and charges are taken on four k-points that include Γ, after a search for lower electronic states, which also tries spin in the main method, and in the others if the gap is narrow. A gap is between the last filled and the first empty level there, a defect's included. The smooth cutoff is centred at 570 eV, or 510 eV in HSE06. The cell's size and c/a are free, and it keeps its hexagonal or cubic shape. The cations are in one fixed quasi-random arrangement. Coordinations are Hoppe's effective ones, with their weighted bond lengths. The layered structure is the wurtzite's own cell, relaxed with each column's mean buckling held at zero, so it needn't be a minimum. Rock salt and zinc blende have a quasi-random arrangement of their own. Two cells' levels are lined up by the mean electrostatic potential at their N atoms. There is no vibrational, surface or interface energy.", "known_errors": ["The checks against measurements give mean differences, for r²SCAN+rVV10 unless another method is named. Our marks were set beforehand. A value's is in brackets, and changes between compositions or stresses have to be within 50% of their size, with 80% going the right way.", "The lattice constant a, against AlScN and GaScN films: 0.8% off on 13 values (mark 1%); the changes are 31% off; 9 of 9 go the right way. This met our marks.", "The ratio c/a, against AlScN, AlBN, GaScN and ZnMgO films: 0.9% off on 20 values (mark 1.5%); the changes are 33% off; 12 of 12 go the right way. This met our marks.", "The HSE06 gap, against AlScN, AlBN, AlYN and ZnMgO films: 12% off on 13 values (mark 10%); the changes are 39% off; 7 of 8 go the right way. This missed our marks.", "The dopant's share past which rock salt is lower than wurtzite, against where it first appears in films: 33% off on 4 values (mark 25%). This missed our marks. It's 49% against 35 to 40% in AlScN, 37% against 58% in ZnMgO, and 19% against 30% in AlCrN.", "Other dopants weren't checked, nor the effects of vacancies or strain.", "VASP's r²SCAN+rVV10 differs by 1% on 7 energies (of 339 meV per formula unit on average).", "In undoped crystals, on 33 energies (of 350 meV per formula unit on average), the differences from the RPA are 3% for r²SCAN+rVV10, 5% for r²SCAN, 9% for PBEsol, 6% for LDA and 4% for HSE06.", "A doped cell's stress-free phases are searched twice, the second time harder. So a lower form may remain.", "Another quasi-random arrangement of the dopants changed 36 energies between phases by 5% on average, and 27 meV per formula unit at most."], "energy_over_the_wurtzite_phase_meV_per_formula_unit": {"layered hexagonal (held flat)": {"r²SCAN+rVV10": 213.5, "r²SCAN": 224.3, "PBEsol": 194.3, "LDA": 195.8, "HSE06": 222.6, "methods_agree_on_the_sign": "yes"}, "rock salt": {"r²SCAN+rVV10": 380.4, "r²SCAN": 436.8, "PBEsol": 357.0, "LDA": 350.6, "HSE06": 445.0, "methods_agree_on_the_sign": "yes"}, "zinc blende": {"r²SCAN+rVV10": 68.4, "r²SCAN": 67.4, "PBEsol": 61.8, "LDA": 63.1, "HSE06": 72.8, "methods_agree_on_the_sign": "yes"}}, "lowest_of_these": {"r²SCAN+rVV10": "wurtzite", "r²SCAN": "wurtzite", "PBEsol": "wurtzite", "LDA": "wurtzite", "HSE06": "wurtzite"}, "changes": {"from": "GaN with Sc on 25% of the cation sites, stress-free", "the layered hexagonal (held flat) phase's energy over the wurtzite phase's, in meV per formula unit": {"r²SCAN+rVV10": -54.7, "r²SCAN": -54.5, "PBEsol": -54.0, "LDA": -56.3, "HSE06": -53.5, "methods_agree_on_the_sign": "yes"}, "the rock salt phase's energy over the wurtzite phase's, in meV per formula unit": {"r²SCAN+rVV10": -92.0, "r²SCAN": -92.0, "PBEsol": -89.8, "LDA": -93.0, "HSE06": -91.8, "methods_agree_on_the_sign": "yes"}, "the zinc blende phase's energy over the wurtzite phase's, in meV per formula unit": {"r²SCAN+rVV10": 16.5, "r²SCAN": 15.8, "PBEsol": 15.0, "LDA": 16.0, "HSE06": 16.2, "methods_agree_on_the_sign": "yes"}, "the wurtzite phase's gap, in eV": {"r²SCAN+rVV10": -0.07, "r²SCAN": -0.06, "PBEsol": -0.06, "LDA": -0.08, "HSE06": -0.1, "methods_agree_on_the_sign": "yes"}, "the wurtzite phase's last filled and first empty levels, in eV": {"HSE06": [-0.07, -0.17]}}, "phases": {"wurtzite": {"search": "PET-MAD relaxed 51 starts, of which 51 kept this phase, and r²SCAN+rVV10 refined 2.", "r²SCAN+rVV10": {"a_A": 3.316, "c_A": 5.194, "c_over_a": 1.566, "mean_u": 0.388, "least_and_most_buckling_of_a_column_A": [0.42, 0.66], "volume_per_cation_site_A3": 24.74, "by_element": {"Ga": {"coordination": 4.0, "bond_A": 1.961, "bader_charge_e": 1.64}, "Lu": {"coordination": 4.0, "bond_A": 2.155, "bader_charge_e": 1.94}, "Sc": {"coordination": 4.0, "bond_A": 2.084, "bader_charge_e": 1.89}, "N": {"coordination": 3.9, "bond_A": 1.996, "bader_charge_e": -1.73}}}, "r²SCAN": {"a_A": 3.322, "c_A": 5.213}, "PBEsol": {"a_A": 3.317, "c_A": 5.196}, "LDA": {"a_A": 3.287, "c_A": 5.145}, "gap_eV": {"r²SCAN+rVV10": 2.76, "r²SCAN": 2.77, "PBEsol": 2.32, "LDA": 2.51, "HSE06": 3.56}}, "layered hexagonal (held flat)": {"r²SCAN+rVV10": {"a_A": 3.464, "c_A": 4.583, "c_over_a": 1.323, "mean_u": 0.5, "least_and_most_buckling_of_a_column_A": [0.0, 0.0], "volume_per_cation_site_A3": 23.82, "by_element": {"Ga": {"coordination": 3.9, "bond_A": 1.996, "bader_charge_e": 1.67}, "Lu": {"coordination": 4.7, "bond_A": 2.193, "bader_charge_e": 1.95}, "Sc": {"coordination": 4.6, "bond_A": 2.127, "bader_charge_e": 1.9}, "N": {"coordination": 4.1, "bond_A": 2.04, "bader_charge_e": -1.75}}}, "r²SCAN": {"a_A": 3.468, "c_A": 4.608}, "PBEsol": {"a_A": 3.467, "c_A": 4.577}, "LDA": {"a_A": 3.437, "c_A": 4.527}, "gap_eV": {"r²SCAN+rVV10": 1.85, "r²SCAN": 1.84, "PBEsol": 1.42, "LDA": 1.61, "HSE06": 2.62}, "last_filled_and_first_empty_levels'_shifts_from_the_wurtzite_phase_eV": {"HSE06": [0.84, -0.1]}}, "rock salt": {"search": "PET-MAD relaxed 51 starts, of which 51 kept this phase, and r²SCAN+rVV10 refined 2.", "r²SCAN+rVV10": {"a_A": 4.341, "volume_per_cation_site_A3": 20.45, "by_element": {"Ga": {"coordination": 5.9, "bond_A": 2.139, "bader_charge_e": 1.69}, "Sc": {"coordination": 5.9, "bond_A": 2.201, "bader_charge_e": 1.92}, "Lu": {"coordination": 5.9, "bond_A": 2.252, "bader_charge_e": 1.97}, "N": {"coordination": 5.8, "bond_A": 2.161, "bader_charge_e": -1.77}}}, "r²SCAN": {"a_A": 4.351}, "PBEsol": {"a_A": 4.341}, "LDA": {"a_A": 4.302}, "gap_eV": {"r²SCAN+rVV10": 1.66, "r²SCAN": 1.65, "PBEsol": 1.14, "LDA": 1.21, "HSE06": 2.44}, "last_filled_and_first_empty_levels'_shifts_from_the_wurtzite_phase_eV": {"HSE06": [0.59, -0.53]}}, "zinc blende": {"search": "PET-MAD relaxed 51 starts, of which 51 kept this phase, and r²SCAN+rVV10 refined 2.", "r²SCAN+rVV10": {"a_A": 4.633, "volume_per_cation_site_A3": 24.87, "by_element": {"Ga": {"coordination": 4.0, "bond_A": 1.966, "bader_charge_e": 1.62}, "Sc": {"coordination": 4.0, "bond_A": 2.074, "bader_charge_e": 1.88}, "Lu": {"coordination": 4.0, "bond_A": 2.151, "bader_charge_e": 1.92}, "N": {"coordination": 3.9, "bond_A": 1.998, "bader_charge_e": -1.71}}}, "r²SCAN": {"a_A": 4.644}, "PBEsol": {"a_A": 4.634}, "LDA": {"a_A": 4.591}, "gap_eV": {"r²SCAN+rVV10": 2.72, "r²SCAN": 2.72, "PBEsol": 2.28, "LDA": 2.47, "HSE06": 3.53}, "last_filled_and_first_empty_levels'_shifts_from_the_wurtzite_phase_eV": {"HSE06": [-0.18, -0.21]}}}, "r²SCAN+rVV10_structure_of_the_wurtzite_phase": {"cell_A": [[9.949, 0.0, 0.0], [0.0, 11.488, 0.0], [0.0, 0.0, 10.389]], "fractional_positions": {"Ga": "0.0009 0.0025 0.0010; 0.1636 0.2487 0.0058; 0.9999 0.1617 0.2510; 0.1636 0.4068 0.2527; 0.9951 0.9985 0.5015; 0.1570 0.2473 0.5001; 0.9974 0.1562 0.7524; 0.0002 0.4927 0.0065; 0.1604 0.9207 0.2547; 0.9988 0.5035 0.5028; 0.1603 0.7533 0.5105; 0.9921 0.6713 0.7536; 0.1626 0.9195 0.7480; 0.3336 0.1726 0.2606; 0.5044 0.4104 0.2593; 0.5085 0.2469 0.5025; 0.3320 0.4971 0.0139; 0.4994 0.7567 0.9984; 0.5066 0.9227 0.2545; 0.5071 0.7545 0.5033; 0.5000 0.9169 0.7477; 0.8390 0.2440 0.0030; 0.6668 0.1628 0.2540; 0.6717 0.9977 0.5045; 0.8343 0.2387 0.5017; 0.6725 0.1584 0.7499; 0.8336 0.7580 0.9995; 0.8322 0.9242 0.2528; 0.6694 0.5050 0.5080; 0.8345 0.7528 0.5057; 0.6707 0.6812 0.7513; 0.8379 0.9171 0.7501", "Lu": "0.1676 0.4154 0.7521; 0.0007 0.6711 0.2449; 0.8362 0.4098 0.7350; 0.6672 0.5052 0.9901", "Sc": "0.1627 0.7519 0.9830; 0.3264 0.0012 0.0104; 0.4980 0.2501 0.9988; 0.3328 0.9960 0.4813; 0.3305 0.1581 0.7389; 0.4990 0.4161 0.7375; 0.3346 0.6764 0.2430; 0.3320 0.5007 0.4796; 0.3402 0.6697 0.7428; 0.6707 0.9969 0.9932; 0.8314 0.4074 0.2577; 0.6639 0.6738 0.2501", "N": "0.9995 0.0012 0.1908; 0.1658 0.2438 0.1958; 0.9980 0.1610 0.4383; 0.1514 0.4100 0.4426; 0.9991 0.9967 0.6890; 0.1521 0.2378 0.6856; 0.0019 0.1653 0.9427; 0.1683 0.4164 0.9616; 0.0046 0.4885 0.1940; 0.1717 0.7673 0.1807; 0.9989 0.6684 0.4530; 0.1500 0.9115 0.4418; 0.0032 0.5167 0.6881; 0.1567 0.7548 0.7035; 0.9849 0.6574 0.9468; 0.1583 0.9255 0.9350; 0.3329 0.0051 0.2194; 0.5013 0.2476 0.2025; 0.3330 0.1792 0.4504; 0.5152 0.4117 0.4504; 0.3321 0.9853 0.6838; 0.5125 0.2395 0.6906; 0.3230 0.1689 0.9411; 0.4839 0.4185 0.9377; 0.3342 0.4905 0.2106; 0.5005 0.7666 0.1858; 0.3325 0.6833 0.4484; 0.5164 0.9136 0.4410; 0.3357 0.5036 0.6756; 0.5122 0.7585 0.6890; 0.3421 0.6597 0.9501; 0.4922 0.9157 0.9358; 0.6669 0.0034 0.1947; 0.8334 0.2359 0.1923; 0.6687 0.1614 0.4427; 0.8325 0.4129 0.4652; 0.6687 0.9951 0.6955; 0.8355 0.2253 0.6858; 0.6761 0.1698 0.9376; 0.8468 0.4048 0.9462; 0.6603 0.4978 0.1988; 0.8268 0.7669 0.1863; 0.6705 0.6674 0.4507; 0.8332 0.9165 0.4426; 0.6638 0.5181 0.7010; 0.8350 0.7563 0.6931; 0.6673 0.6890 0.9401; 0.8477 0.9162 0.9369"}}, "run_times": ["one phase's search with PET-MAD, and its r²SCAN+rVV10 relaxations in our DFT code, 6 runs (96 atoms): 133 to 270 s each on 8 vCPUs (AMD EPYC, Intel Xeon).", "one route's r²SCAN+rVV10 relaxations and elastic bands in our DFT code, with starts and steps from PET-MAD (96 atoms): 1,513 s on 8 vCPUs (Intel Xeon).", "r²SCAN+rVV10 single points in our DFT code, with a search for lower electronic states and Bader charges (96 atoms): 1,063 s on 8 vCPUs (Intel Xeon).", "the phases, bands and saddle relaxed again in r²SCAN, in our DFT code, with steps from PET-MAD (96 atoms): 1,662 s on 8 vCPUs (Intel Xeon).", "r²SCAN single points in our DFT code, with a search for lower electronic states (96 atoms): 565 s on 8 vCPUs (Intel Xeon).", "the phases, bands and saddle relaxed again in PBEsol, in our DFT code, with steps from PET-MAD (96 atoms): 416 s on 8 vCPUs (Intel Xeon).", "PBEsol single points in our DFT code, with a search for lower electronic states (96 atoms): 156 s on 8 vCPUs (Intel Xeon).", "the phases, bands and saddle relaxed again in LDA, in our DFT code, with steps from PET-MAD (96 atoms): 1,605 s on 8 vCPUs (Intel Xeon).", "LDA single points in our DFT code, with a search for lower electronic states (96 atoms): 121 s on 8 vCPUs (Intel Xeon).", "HSE06 single points in our DFT code, with a search for lower electronic states (96 atoms): 3,166 s on 16 vCPUs (Intel Xeon)."]}